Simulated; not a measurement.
{"formula": "Cs2CuCl4", "space_group": "Pnma", "property": "orbital make-up of the electronic states", "method": {"name": "r²SCAN+U+rVV10 (U = 3 eV on Cu), with Löwdin's projections of the states", "program": "our DFT code", "known_error": "In our tests on eleven compounds of Cr to Ni, VASP's U, which acts on other orbitals than our DFT code's, gave the d states 1 to 9 points more of the valence edge, in one made the lowest empty state another band's, and moved the d states' centre up by up to 0.4 eV and the anion's p down by up to 0.6 in the five where those were compared, while another choice of orbitals often changes a share by 10 to 60% of itself."}, "notes": ["Our DFT code projects the states on free atoms' orbitals, made orthogonal by Löwdin's method, and our own script averages over energy, so counts and shares are approximate.", "A shell's centre is the mean energy of the middle 80% of its filled states, over all its element's atoms, and its marks are the means around their 10% and 90% points. Its count includes its share of the bonds, so a formally empty shell has one too.", "Energies are from the valence-band top, and states are counted down to −12 eV, or −17 for Cs 5p and Cl 3p. A shell may have gaps between its marks, so its centre is a mean and needn't be a level. Weight in a distant band can pull a mark far out, and the centre too.", "The U lowers the filled states of the shell that it acts on and raises the empty ones, so these figures depend on its size.", "The shares of the highest filled and the lowest empty state are means over any states that are degenerate with them. Those within 0.3 eV can differ, since a flatter band nearby can outweigh that state.", "The rest of the states lies in shells that aren't named, such as most elements' outer s, or in no orbital, as between the atoms. Most metals' empty p shells aren't projected on, so their neighbours' counts and shares take in part of that weight.", "The empty d shell of Cs isn't projected on, so the other atoms' shares take in part of that weight.", "These states are calculated without spin–orbit coupling, which would split Cs 5p.", "The remaining notes are on the crystal's structure and ground state.", "A real form can lie above another if it is made at high pressure or temperature. DFT can also misrank two forms, as r²SCAN puts rutile above anatase, and hcp Co above bcc.", "In our tests on five chlorides and bromides, the gap in r²SCAN with a U was up to 1.5 eV too narrow.", "r²SCAN+U+rVV10 can choose the wrong magnetic order, or give one to a crystal that really has none."], "caution": "The crystal's structure or ground state is in some doubt; see the notes after the results.", "structure": {"cell": {"a": 9.674, "b": 7.489, "c": 12.217}, "sites": [["Cs", "4c", 0.0078, 0.25, 0.17], ["Cs", "4c", 0.1319, 0.25, 0.6055], ["Cu", "4c", 0.2309, 0.25, 0.9189], ["Cl", "4c", 0.0029, 0.25, 0.8789], ["Cl", "4c", 0.3481, 0.25, 0.0776], ["Cl", "8d", 0.2053, 0.0165, 0.3563]], "relaxed_in": "r²SCAN+U+rVV10 (U = 3 eV on Cu)", "starting_structure": "a measured one from the Crystallography Open Database"}, "values": {"filled_shells": {"Cs 5p": {"electrons_per_atom": 6.0, "centre_eV": -6.27, "lower_mark_eV": -6.4, "upper_mark_eV": -5.9}, "Cu 3d": {"electrons_per_atom": 9.3, "centre_eV": -3.35, "lower_mark_eV": -4.5, "upper_mark_eV": -1.0}, "Cl 3p": {"electrons_per_atom": 5.7, "centre_eV": -1.4, "lower_mark_eV": -3.4, "upper_mark_eV": -0.4}}, "shares_within_0.3_eV_of_the_valence_band_top_percent": {"Cl 3p": 82, "Cu 3d": 16, "the rest": 2}, "shares_within_0.3_eV_of_the_conduction_band_bottom_percent": {"Cu 3d": 55, "Cl 3p": 41, "the rest": 4}, "shares_of_the_highest_filled_state_percent": {"Cl 3p": 81, "Cu 3d": 18, "the rest": 1}, "shares_of_the_lowest_empty_state_percent": {"Cu 3d": 58, "Cl 3p": 38, "the rest": 4}, "other_spins_edge_below_the_valence_band_top_eV": 0.05, "other_spins_edge_above_the_conduction_band_bottom_eV": 0.06, "top_and_bottom_have_opposite_spins": false}, "ground_state": {"method": "r²SCAN+U+rVV10", "program": "our DFT code", "energy_above_hull_meV_per_atom": 11, "magnetic_order": "ferrimagnetic", "kind_of_order_is_decided_in_this_method": false}, "notes_on_the_results": {"notes": ["The highest energy at which Cs 5p holds most of the states is −6.07 eV, and the next band begins 0.95 eV above that.", "The remaining notes are on the crystal's structure and ground state.", "The crystal lies 11 meV per atom above another structure of this formula, one built by analogy in space group Cmce.", "The magnetic order is undecided, since the lowest states are too close to rank with confidence.", "The gap depends on the order: in r²SCAN+U+rVV10 and on the same k-points, another state, with opposed spins and no net moment, has a gap that is 0.13 eV wider.", "The electrons with a U may settle in several states, and this is the lowest that a search found in this cell."]}, "run_times": {"this_property": ["Our DFT code, r²SCAN+U+rVV10 single point with density of states (28 atoms, 36 k-points, 240-point k-mesh for the density of states, spin-polarised): 16 min on 16 vCPUs (AMD EPYC)."]}}